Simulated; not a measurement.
{"formula": "TaMnGaC", "space_group": "P6_3mc", "property": "magnetic ground state among collinear orders", "method": {"name": "r²SCAN", "program": "dft", "known_error": "On metals of V to Ni other than oxides and halides in our tests, it told rightly whether a magnet has a net moment or is an antiferromagnet in 82 of 96, made strong magnets' net moments 14% too large on average, and gave moments to 13 of 22 that have no magnetic order. Its competing phases and elements may have used any of our builds. Put on one zero, their energies agreed within 0.13 meV per atom in nine of ten, but about one magnetic run in fifty ended in another state."}, "notes": ["The moments are spins alone, and a site's is that within a sphere whose radius is about 0.4 of its atom's shortest bond.", "The values with spin–orbit coupling rest on a further run, with no atom moved and the spins started along c. All the others leave it out.", "Plain r²SCAN's moments in the antiferromagnetic metals that we tested were about right where the measured ones are large, but 1 to 2 μB too high where those are about 2 μB or less. Plain r²SCAN also gives moments, small or large, to many metals that have no magnetic order."], "caution": "Some of these results are doubtful; see the notes after them.", "values": {"magnetic_order": "antiferromagnetic", "kind_of_order_is_decided_in_this_method": true, "net_moment_μB_per_formula_unit": 0.0, "site_moments_μB": {"Mn": [2.94, -2.94], "Ga": [0.07, -0.07], "C": [0.1, -0.1]}, "with_spin_orbit": {"sizes_of_spin_moments_μB": {"Mn": 2.93}}, "without_it_on_the_same_k_points": {"sizes_of_spin_moments_μB": {"Mn": 2.94}}, "list_of_orders": [{"order": "the ground state's order (spins opposed in none of the Mn–Mn pairs at 3.08 Å, none at 5.33 Å and all at 6.68 Å)", "energy_meV_per_magnetic_atom": -2.9}, {"order": "spins opposed in none of the Mn–Mn pairs at 3.08 Å, none at 5.33 Å and half at 6.68 Å", "energy_meV_per_magnetic_atom": -0.7}, {"order": "parallel spins", "energy_meV_per_magnetic_atom": 0}, {"order": "spins opposed in 1/3 of the Mn–Mn pairs at 3.08 Å, 2/3 at 5.33 Å and 5/6 at 6.68 Å", "energy_meV_per_magnetic_atom": 112}]}, "structure": {"cell": {"a": 3.093, "c": 12.781}, "sites": [["Ta", "2b", "1/3", "2/3", 0], ["Mn", "2b", "1/3", "2/3", 0.324], ["Ga", "2b", "1/3", "2/3", 0.6703], ["C", "2a", 0, 0, 0.4084]], "relaxed_in": "r²SCAN", "starting_structure": "a calculated one from the Open Quantum Materials Database"}, "ground_state": {"method": "r²SCAN", "program": "dft", "energy_above_hull_meV_per_atom": 141}, "notes_on_the_results": {"notes": ["By their coarse meshes of k-points, the list's energies can be several meV off.", "Spins are parallel out to 6.19 Å, and opposed in all of the Mn–Mn pairs at 6.64 Å and in all at 7.32 Å. The spins form alternating (001) layers, 6.4 Å apart.", "This is the lowest state found from nine collinear starts. The list's distances and energies, per Mn, are from rougher runs with fewer k-points, on the structure relaxed from parallel spins. With the two compared states relaxed and with the full k-points, this state lies 4.4 meV per Mn below parallel spins. The list leaves out further states, from +178 up."]}}